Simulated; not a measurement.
{"film": "amorphous Ga₂O₃", "defect": "one H in an oxygen vacancy", "method": "Plane-wave PAW DFT in VASP 6.6.1, with the potentials In_d, Ga_d_GW, Zn, O and H, at 450 eV, in a periodic amorphous cell of about 72 metal atoms, made self-consistent at the one k-point (¼, ¼, ¼). Each run begins with a rough one in PBEsol, which in a charged cell gives a BRMIX warning, as it starts from neutral atoms. Every run is a single point at a structure that r²SCAN relaxed in our DFT code, in a cell that a learned potential had quenched. A defect's structure is a minimum from a search about one site. It needn't be the lowest there, nor its charge the stable one. The cell has one defect for about 100 O, and a uniform background cancels any charge. Its O are matched to the perfect film's by the least movement, which also names any vacant site, and a distance from the defect is from the nearest of that site and its H. r²SCAN and LAK are meta-GGAs, and HSE06 is a screened hybrid. A quadrupole coupling, as NMR sees it, is C_Q = eQV_zz/h, where V_zz is the largest principal value in size of the electric field gradient at the nucleus, with the atoms at rest and no spin. η is that tensor's asymmetry, from 0 to 1, and near 1 the sign of C_Q means little. Q is 2.85783 for ²H, −25.58 for ¹⁷O, 772 for ¹¹⁵In, 107 for ⁷¹Ga and 122 for ⁶⁷Zn, in mb (Pyykkö, Mol. Phys. 116, 1328, 2018), the last good to 8%. The cores are frozen, so their polarisation is left out. The atoms described are any H, any hydroxyl's O, the nearest metal to any H on metal and, where electrons are trapped, the nearby metal or pair of metals whose spheres gain most s electrons in r²SCAN. Beside an H, those must also match the metals that hold the electrons in our DFT code. If that leaves no O or no metal, the most changed one is added, which is that within 4 Å whose 1s level the defect moves most, up or down. In, Ga and Zn count as bonded to O within 2.65, 2.35 and 2.5 Å, and to H within 2.45, 2.2 and 2.25, and H to O within 1.3.", "film's_making": "The film is modelled by 8 cubic, periodic and stoichiometric cells of 180 atoms, with no surface and no hydrogen of their own. A learned potential cooled each from a melt, at 10 K/ps from 1,900 to 700 K, at no pressure. r²SCAN relaxed the cells to zero pressure, though a cube keeps a shear stress of about 1 GPa, and aged them: it put a vacancy (neutral, and +2) or a proton at each O, or a hydride beside each metal atom, relaxed, undid that and relaxed again, and kept any form that was over 0.04 eV lower with no O–O or metal–metal bond. A wider search can still find lower ones. A sputtered or ALD film isn't made so, and its structure may differ.", "known_errors": "Against PySCF's r²SCAN with all electrons in 11 small molecules, the gradients at In, Ga and Zn were on average 10 to 12% too small with the usual potentials, and 2 to 4% with semicore ones, which free the next s and p shells. With either they were about 4% too small at O, and 3% too large at H. In four cells of amorphous InGaZnO₄, semicore potentials raised In's by 10%, Ga's by 9% and Zn's by 4%. No value here is corrected for that. In five defects' cells with the usual potentials, a cutoff of 600 eV or four k-points moved an element's in r²SCAN by under 1% on average. No larger cell was tried, and no second code has repeated a film.", "lab_check": "Against seven measured couplings of Zn, Ga and O in crystalline oxides and hydroxides, r²SCAN's median miss was 20%, which misses our bar of 15%, LAK's 20% and HSE06's 18%. r²SCAN's were 20 to 26% too small at three Ga, 43% at the one Zn, and up to 17% too large at three O. With semicore potentials, which we tried afterwards, its median miss was 18%. We found none at In or H, or in a film.", "series": "Quadrupole couplings: single H atoms in oxygen vacancies in amorphous Ga₂O₃", "cell": {"name": "cell 2, site 114", "atoms_with_no_defect": "Ga72 O108", "side_Å": 12.88, "film's_density_g/cm³": 5.26}, "charge": "−1", "hydrogen_is": "H on metal", "metals_about_the_vacant_site_in_the_perfect_film": "Ga4", "atoms_within_4_Å_of_the_defect_or_described_below,_by_their_numbers_in_this_cell,_xyz_in_Å": "the vacant site: -1.00 2.09 -0.78; H 179: 0.00 0.00 0.00; Ga 15: 0.05 1.63 -0.42; Ga 63: -2.29 1.59 -1.23; Ga 34: 1.05 -1.58 -0.02; O 112: 1.22 -0.92 -1.75; Ga 69: -1.97 -0.51 1.22; O 76: -0.65 0.14 2.36; O 122: 2.11 -0.64 1.17; Ga 30: 1.19 0.67 2.27; O 120: 0.69 2.23 1.27; O 170: 1.60 2.39 -1.32; O 164: -2.53 1.94 -3.03; O 141: -0.42 -2.70 0.00; O 128: -3.75 2.41 -0.27; O 136: -2.81 -0.13 -0.38; Ga 41: -0.27 3.78 1.89; O 174: 0.58 4.84 0.41; Ga 56: 0.09 -1.49 -3.08; Ga 28: 1.68 4.23 -0.93; O 108: -1.80 2.85 2.48; O 156: 0.05 2.54 -4.04; O 98: -1.24 -0.31 -3.34; O 116: -2.13 -2.22 1.91; Ga 57: -0.33 4.25 -3.68; O 158: -2.08 4.53 -3.34; Ga 37: -1.23 1.20 -4.37; O 165: 2.70 -2.59 -0.46; O 134: 0.83 5.05 -2.38; Ga 31: -0.62 -3.36 1.80; O 110: 1.20 -3.02 2.18; O 125: -3.16 0.45 2.29; Ga 29: -4.31 1.46 1.27", "about_this_form": ["Its H is bonded as at charge +1, and metals nearby trap the two further electrons. Except in Ga-rich films with no In, such forms nearly always lie over their site's form at +1 in HSE06, even with the Fermi level at the conduction edge."], "nuclei": [{"nucleus": "²H of atom 179", "is": "an H on metal", "neighbours_(and_how_many_O_each_metal_has)": "Ga at 1.68 Å (2 O), Ga at 1.90 Å (4 O); nearest O at 2.32 and 2.45 Å", "C_Q_MHz": {"r²SCAN": 0.062, "LAK": 0.064, "HSE06": 0.065}, "η": {"r²SCAN": 0.26, "LAK": 0.26, "HSE06": 0.27}}, {"nucleus": "¹⁷O of atom 125", "is": "the most changed O within 4 Å", "neighbours_(and_how_many_O_each_metal_has)": "Ga at 1.83 Å (4 O), Ga at 1.86 Å (4 O), Ga at 1.96 Å (6 O)", "from_the_defect_Å": 3.93, "in_the_perfect_film": "Ga at 1.85 Å (4 O), Ga at 1.89 Å (4 O), Ga at 1.92 Å (5 O)", "moved_from_there_Å": 0.45, "in_the_perfect_film_in_r²SCAN": {"C_Q_MHz": 5.62, "η": 0.39}, "C_Q_MHz": {"r²SCAN": 3.8, "LAK": 3.53, "HSE06": 3.94}, "η": {"r²SCAN": 0.59, "LAK": 0.62, "HSE06": 0.59}}, {"nucleus": "⁷¹Ga of atom 15", "is": "a metal with a share of the trapped electrons", "neighbours": "O at 1.90 and 1.95 Å; H at 1.68 Å; nearest metal Ga at 2.47 Å", "from_the_defect_Å": 1.2, "in_the_perfect_film": "O at 1.78, 1.95, 1.97, 2.00 and 2.06 Å; nearest metal Ga at 2.86 Å", "moved_from_there_Å": 0.6, "s_electrons_gained_in_r²SCAN": 0.17, "in_the_perfect_film_in_r²SCAN": {"C_Q_MHz": -12.2, "η": 0.14}, "C_Q_MHz": {"r²SCAN": -25.6, "LAK": -26.7, "HSE06": -26.9}, "η": {"r²SCAN": 0.81, "LAK": 0.77, "HSE06": 0.75}}, {"nucleus": "⁷¹Ga of atom 63", "is": "a metal with a share of the trapped electrons", "neighbours": "O at 1.85, 1.93 and 1.99 Å; nearest metal Ga at 2.47 Å", "from_the_defect_Å": 1.46, "in_the_perfect_film": "O at 1.78, 1.83, 1.90 and 1.95 Å; nearest metal Ga at 3.11 Å", "moved_from_there_Å": 0.33, "s_electrons_gained_in_r²SCAN": 0.08, "in_the_perfect_film_in_r²SCAN": {"C_Q_MHz": 24.4, "η": 0.38}, "C_Q_MHz": {"r²SCAN": 25.2, "LAK": 25.9, "HSE06": 26.1}, "η": {"r²SCAN": 0.44, "LAK": 0.48, "HSE06": 0.46}}], "other_atoms_within_4_Å": {"columns": "the atom (and its neighbours), its distance from the defect in Å, C_Q in MHz in the perfect film in r²SCAN, the same here in r²SCAN, LAK and HSE06, and η here in r²SCAN", "rows": ["Ga 34 (4 O and 1 H, was 6 O) 1.90 17.2 -18.7 -19.0 -19.6 0.92", "O 112 (Ga3) 2.32 3.81 2.42 2.19 2.58 0.44", "Ga 69 (4 O) 2.38 12.8 18.5 18.9 19.0 0.89", "O 76 (Ga3, was Ga4) 2.45 -3.24 5.33 5.05 5.50 0.38", "O 122 (Ga3) 2.50 4.95 5.81 5.48 6.03 0.38", "Ga 30 (5 O) 2.65 -17.5 22.9 23.0 23.3 0.28", "O 120 (Ga3) 2.66 6.02 6.20 5.93 6.34 0.19", "O 170 (Ga3) 2.67 6.82 7.40 7.02 7.58 0.14", "O 164 (Ga3) 2.73 6.96 6.89 6.57 7.04 0.45", "O 141 (Ga3) 2.74 4.91 5.48 5.16 5.67 0.79", "O 128 (Ga3) 2.82 5.71 5.66 5.29 5.89 0.28", "O 136 (Ga3) 2.84 5.11 5.68 5.42 5.79 0.30", "Ga 41 (5 O) 3.24 22.7 18.8 18.9 19.3 0.19", "O 174 (Ga3) 3.39 5.18 4.81 4.45 5.01 0.30", "Ga 56 (4 O) 3.43 19.5 -25.6 -25.6 -26.7 0.51", "Ga 28 (4 O) 3.43 10.0 9.6 9.7 10.0 0.45", "O 108 (Ga3) 3.45 5.57 4.86 4.54 5.08 0.52", "O 156 (Ga3) 3.45 4.28 4.27 3.92 4.47 0.62", "O 98 (Ga3) 3.51 4.31 4.13 3.81 4.32 0.24", "O 116 (Ga3) 3.62 4.25 4.33 4.03 4.49 0.43", "Ga 57 (4 O) 3.67 14.1 15.1 15.0 15.7 0.76", "O 158 (Ga3) 3.70 5.74 5.62 5.21 5.82 0.09", "Ga 37 (5 O) 3.71 14.8 7.1 7.4 7.4 0.56", "O 165 (Ga4, was Ga3) 3.77 5.76 2.75 2.59 2.87 0.23", "O 134 (Ga3) 3.82 5.60 5.68 5.31 5.91 0.19", "Ga 31 (5 O) 3.86 -15.1 14.2 14.5 14.9 0.74", "O 110 (Ga3, was Ga4) 3.91 -2.09 4.23 4.13 4.27 0.12", "Ga 29 (4 O) 3.96 11.7 13.5 13.4 13.9 0.10"]}, "run_times": ["r²SCAN ground state, with core levels and field gradients, in VASP, 2 runs (180 atoms): 594 to 687 s each on 16 vCPUs (AMD EPYC, Intel Xeon).", "LAK ground state, with core levels and field gradients, in VASP (180 atoms): 787 s on 16 vCPUs (Intel Xeon).", "HSE06 ground state, with core levels and field gradients, in VASP (180 atoms): 3,182 s on 16 vCPUs (AMD EPYC)."]}